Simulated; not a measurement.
{"formula": "BaY2F8", "space_group": "P4/mmm", "property": "phonon spectrum", "method": {"name": "harmonic phonons by finite displacements in r²SCAN", "program": "The DFT code for the forces and phonopy 4.13 for the interpolation, with our own scripts for the force constants and sums", "known_error": "In our tests of r²SCAN on insulators without moments, the highest optical frequency at Γ, without any longitudinal shift, was typically 1.3% from the measured one (91 crystals) and the entropy at 298 K 1.2% (62), with nine in ten within about 6 and 4%, but one soft polar mode was 30% too low."}, "notes": ["The force constants are from frozen waves at 7 distinct wavevectors, on a superlattice that is at least 15 Å across.", "The LO–TO splitting is from Born charges and ε∞ found by perturbation theory with r²SCAN.", "The sums over the modes are given whether or not the crystal survives to each temperature, and leave out anharmonicity and thermal expansion.", "An instability between the calculated wavevectors could be missed, as could a weak one to a uniform strain.", "The Debye temperature is that of a Debye spectrum with the same mean frequency, and can lie far from the usual one, which rests on the sound waves.", "The dispersion's lines are in the reciprocal axes of the conventional cell, and run from Γ up to the wave that doubles the primitive cell. A point with * is interpolated, which is least sure for the lowest branches, and can make a real mode imaginary. At ζ = 0 the longitudinal modes have their shift for that direction.", "The remaining notes are on the crystal's structure and ground state.", "The gap of a halide in r²SCAN is typically 25 to 35% too narrow, by our tests."], "values": {"has_imaginary_modes": false, "highest_frequency_cm-1": 460, "optical_frequencies_at_gamma_cm-1": [55, 94, 94, 130, 141, 150, 158, 164, 164, 171, 206, 206, 228, 228, 236, 249, 249, 306, 328, 332, 332, 338, 347, 347, 347, 351, 351, 358, 429, 460], "frequencies_at_zone_boundary_cm-1": {"A": [23, 23, 85, 105, 113, 113, 116, 177, 210, 227, 227, 237, 238, 239, 250, 250, 261, 261, 285, 295, 303, 306, 306, 313, 321, 322, 332, 343, 351, 363, 363, 412, 412], "R": [50, 62, 104, 108, 113, 126, 134, 144, 152, 160, 207, 208, 211, 211, 226, 249, 257, 265, 273, 284, 292, 302, 308, 313, 341, 349, 353, 354, 357, 367, 369, 439, 446], "Z": [54, 54, 63, 74, 74, 105, 125, 144, 154, 158, 174, 174, 192, 207, 207, 223, 223, 235, 242, 242, 316, 331, 331, 331, 340, 345, 345, 355, 355, 361, 433, 451, 457], "X": [55, 64, 95, 103, 106, 129, 130, 149, 160, 167, 190, 196, 206, 214, 228, 251, 255, 263, 273, 280, 284, 286, 292, 314, 328, 348, 349, 349, 351, 367, 411, 451, 456], "M": [83, 83, 86, 94, 94, 117, 128, 178, 200, 210, 224, 224, 231, 231, 252, 252, 255, 259, 259, 286, 298, 299, 299, 302, 314, 329, 330, 358, 363, 363, 404, 416, 416]}, "dispersion_cm-1": {"(ζ, 0, 0)": {"ζ = 0": [0, 0, 0, 55, 94, 95, 130, 141, 150, 158, 164, 164, 171, 206, 228, 228, 236, 238, 249, 301, 306, 328, 332, 338, 347, 347, 347, 351, 351, 358, 429, 450, 460], "ζ = 1/4*": [40, 41, 78, 93, 96, 113, 123, 149, 152, 154, 179, 199, 200, 205, 223, 225, 232, 241, 254, 297, 306, 314, 319, 329, 334, 348, 348, 350, 354, 359, 420, 451, 458], "ζ = 1/2": [55, 64, 95, 103, 106, 129, 130, 149, 160, 167, 190, 196, 206, 214, 228, 251, 255, 263, 273, 280, 284, 286, 292, 314, 328, 348, 349, 349, 351, 367, 411, 451, 456]}, "(ζ, ζ, 0)": {"ζ = 0": [0, 0, 0, 55, 94, 95, 130, 141, 150, 158, 164, 164, 171, 206, 228, 228, 236, 238, 249, 301, 306, 328, 332, 338, 347, 347, 347, 351, 351, 358, 429, 450, 460], "ζ = 1/4*": [53, 64, 81, 93, 110, 128, 140, 144, 180, 180, 185, 193, 195, 218, 226, 232, 245, 248, 260, 288, 301, 303, 322, 328, 330, 334, 349, 351, 357, 359, 414, 439, 448], "ζ = 1/2": [83, 83, 86, 94, 94, 117, 128, 178, 200, 210, 224, 224, 231, 231, 252, 252, 255, 259, 259, 286, 298, 299, 299, 302, 314, 329, 330, 358, 363, 363, 404, 416, 416]}, "(0, 0, ζ)": {"ζ = 0": [0, 0, 0, 55, 94, 94, 130, 141, 158, 164, 164, 171, 186, 206, 206, 228, 228, 236, 249, 249, 309, 332, 332, 338, 347, 347, 347, 351, 351, 358, 429, 454, 460], "ζ = 1/4*": [33, 33, 59, 65, 87, 87, 128, 143, 157, 169, 169, 175, 182, 207, 207, 226, 226, 236, 245, 245, 312, 332, 332, 335, 343, 346, 346, 353, 353, 359, 430, 453, 458], "ζ = 1/2": [54, 54, 63, 74, 74, 105, 125, 144, 154, 158, 174, 174, 192, 207, 207, 223, 223, 235, 242, 242, 316, 331, 331, 331, 340, 345, 345, 355, 355, 361, 433, 451, 457]}}, "density_of_states": {"bin_width_cm-1": 25, "percent_of_modes": [0, 1, 5, 5, 6, 6, 6, 5, 8, 10, 6, 6, 7, 11, 9, 1, 2, 4, 1]}, "mean_frequency_cm-1": 245, "mean_frequency_by_element_cm-1": {"Ba": 105, "Y": 191, "F": 276}, "debye_temperature_of_the_mean_frequency_K": 470, "widest_gap_cm-1": 0, "zero_point_energy_meV_per_atom": 45.6, "vibrational_free_energy_meV_per_atom": {"50 K": 45, "100 K": 43, "200 K": 30, "298 K": 8, "600 K": -100, "1000 K": -301}, "vibrational_entropy_J_per_K_mol_atoms": {"50 K": 2.0, "100 K": 6.9, "200 K": 17.4, "298 K": 25.6, "600 K": 41.8, "1000 K": 54.3}, "isochoric_heat_capacity_J_per_K_mol_atoms": {"50 K": 4.0, "100 K": 10.9, "200 K": 19.0, "298 K": 21.9, "600 K": 24.1, "1000 K": 24.6}, "isochoric_specific_heat_at_298_K_J_per_g_K": 0.515, "mean_on_site_force_constant_N_per_m": {"Ba": 115, "Y": 240, "F": 96}, "rms_displacement_along_one_axis_at_298_K_Å": {"Ba": 0.096, "Y": 0.08, "F": 0.106}, "rms_displacement_along_one_axis_at_0_K_Å": {"Ba": 0.038, "Y": 0.037, "F": 0.063}, "rms_displacement_by_axis_at_298_K_Å": {"Ba": {"c": 0.075, "perpendicular to c": 0.105}, "Y": {"c": 0.096, "perpendicular to c": 0.072}, "F": {"c": 0.11, "perpendicular to c": 0.105}}}, "measured": ["Measured on BaY2F8 (C2/m): Debye temperature 389 K (calorimetric, from specific heat at 1.5-25 K).", "Measured on BaY2F8 (C2/m): Debye temperature 389 K (calorimetric, from 1.5-25 K data, specific heat).", "Measured on BaY2F8 (monoclinic, C2/m): heat capacity 230 J/(mol K)."], "structure": {"cell": {"a": 5.391, "c": 6.305}, "sites": [["Ba", "1a", 0, 0, 0], ["Y", "2e", 0, 0.5, 0.5], ["F", "8r", 0.2465, 0.2465, 0.2996]], "relaxed_in": "r²SCAN", "starting_structure": "a calculated one from the Alexandria database"}, "ground_state": {"method": "r²SCAN", "program": "dft", "energy_above_hull_meV_per_atom": 104, "magnetic_order": "none"}, "notes_on_the_results": {"notes": ["The optical frequencies at Γ are without the shift of the longitudinal modes, which takes none above the highest.", "The zone's boundary is listed only where a wave doubles the cell. The softest mode there has 44% of its kinetic energy on Ba, 32% on Y and 24% on F. Ba moves furthest.", "The spectrum has no gap wider than 6 cm⁻¹.", "The remaining notes are on the crystal's structure and ground state.", "The crystal lies 104 meV per atom above another structure of this formula, one from the Materials Project in space group C2/m."]}, "run_times": {"this_property": ["r²SCAN single point, 9 runs (11 atoms, 128 k-points): 12 to 37 s each on 4 vCPUs (Intel Xeon), summing to 4.5 min.", "r²SCAN single point, 30 runs: from 8 s (22 atoms, 64 k-points) to 56 s (44 atoms, 32 k-points) on 16 vCPUs, summing to 13 min.", "r²SCAN DFPT permittivity and Born charges with their ground state (11 atoms, 54 k-points, further k-points of its own for the field's response): 19 s on 4 vCPUs (Intel Xeon).", "phonopy, phonon spectrum and thermal properties from given force constants (11 atoms): 2 s on 4 vCPUs (AMD EPYC).", "phonopy, phonon density of states from given force constants (11 atoms): 2 s on 4 vCPUs (AMD EPYC).", "phonopy, phonon dispersion from given force constants (11 atoms): 2 s on 4 vCPUs (AMD EPYC).", "Together these used 3.8 vCPU-hours."]}}